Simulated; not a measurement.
{"formula": "Ba3LaTe4", "space_group": "Cmmm", "property": "relaxed structure and formation energy", "method": {"name": "r²SCAN+rVV10", "program": "dft", "known_error": "On compounds with a large volume per atom in our tests, it missed measured formation enthalpies by 0.06 eV per atom and volumes by 1.7% on average. Its competing phases and elements may have used any of our builds. Put on one zero, their energies agreed within 0.13 meV per atom in nine of ten, but about one magnetic run in fifty ended in another state."}, "notes": ["A learned potential took the relaxation's first steps, and DFT finished it. No distortion of lower symmetry was looked for, except any that an order of spins or orbitals brings, so the crystal may be unstable against one.", "The values with spin–orbit coupling rest on a further run, with no atom moved. All the others leave it out.", "The hull is built from a list of measured and predicted phases of these elements, in the same method. Most of those were relaxed by a learned potential and then loosely by DFT, which in a few left the potential's cell as it was.", "The states at the Fermi level are averaged over about 0.1 eV.", "A label such as Ba1 counts that element's sites, in the structure's order.", "The formation energy is relative to bcc Ba, double hcp La and trigonal Te.", "Our list of phases has no other structure of this formula, so none was compared."], "values": {"formation_energy_eV_per_atom": -2.015, "energy_above_hull_meV_per_atom": 31, "cohesive_energy_eV_per_atom": 4.63, "band_gap_eV": 0.0, "states_at_fermi_level_per_eV_per_atom": 0.32, "unenhanced_sommerfeld_coefficient_mJ_per_K2_per_mol_of_atoms": 0.75, "density_g_per_cm3": 5.49, "volume_Å3_per_atom": 40.13, "magnetic_order": "none", "formation_energy_with_spin_orbit_eV_per_atom": -2.009, "band_gap_with_spin_orbit_eV": 0.0, "states_at_fermi_level_with_spin_orbit_per_eV_per_atom": 0.32, "dimensions_of_bonding": 3, "is_polar": false, "nearest_neighbours_Å": {"La–Te": 3.3, "Ba–Te": 3.43}, "neighbours": {"Ba1": "6 Te (4 at 3.53 and 2 at 3.55 Å) [BaTe₆ octahedron, angles 86 to 94°]", "Ba2": "6 Te at 3.43 Å [BaTe₆ octahedron, angles 86 to 94°]", "La": "6 Te (2 at 3.30 and 4 at 3.32 Å) [LaTe₆ octahedron, angles 87 to 93°]", "Te1": "2 La at 3.32 Å and 4 Ba (2 at 3.43 and 2 at 3.53 Å)", "Te2": "1 La at 3.30 Å and 5 Ba (4 at 3.43 and 1 at 3.55 Å)"}, "lowest_mixture_of_other_formulas": [{"formula": "BaTe", "space_group": "Fm-3m", "share_of_atoms": 0.75, "formation_energy_eV_per_atom": -2.114, "structure_is_from": "the Materials Project"}, {"formula": "LaTe", "space_group": "Fm-3m", "share_of_atoms": 0.25, "formation_energy_eV_per_atom": -1.842, "structure_is_from": "the Materials Project"}], "energy_above_that_mixture_meV_per_atom": 31}, "structure": {"cell": {"a": 9.733, "b": 13.697, "c": 4.817}, "sites": [["Ba", "2a", 0, 0, 0], ["Ba", "4f", 0.25, 0.25, 0.5], ["La", "2b", 0.5, 0, 0], ["Te", "4h", 0.2655, 0, 0.5], ["Te", "4i", 0, 0.2592, 0]], "relaxed_in": "r²SCAN+rVV10", "before_relaxation": {"source": "a calculated one from the Alexandria database", "space_group": "Cmmm", "cell": {"a": 9.796, "b": 13.772, "c": 4.84}, "sites": [["Ba", "2a", 0, 0, 0], ["Ba", "4f", 0.25, 0.25, 0.5], ["La", "2b", 0.5, 0, 0], ["Te", "4h", 0.2688, 0, 0.5], ["Te", "4i", 0, 0.2612, 0]]}}, "notes_on_the_results": {"notes": ["Through its 6 Te, Ba1 shares edges with 10 Ba and 2 La, and corners with 6 La. Through its 6 Te, Ba2 shares edges with 8 Ba and 4 La, and corners with 6 Ba (Ba–Te–Ba 175 to 176°). Through its 6 Te, La shares edges with 10 Ba and 2 La, and corners with 6 Ba.", "The relaxed crystal is itself among the listed phases, one from Alexandria.", "No lower state came from starting with parallel or opposed spins. The first, coarse run had moments, which died in the relaxation."]}, "run_times": {"relaxation_and_ground_state": ["The learned potential PET-MAD, first guess at the structure, which DFT may not use (8 atoms): 15 s on 4 vCPUs (AMD EPYC).", "r²SCAN+rVV10 single point, 7 runs (8 atoms): from 8 s (120 k-points, light settings) to 19 s (32 k-points, spin-polarised) on 4 vCPUs (AMD EPYC), summing to 99 s.", "r²SCAN+rVV10 single point, 4 runs (16 atoms, spin-polarised, light settings): from 9 s to 13 s (both of those: 60 k-points) on 16 vCPUs (AMD EPYC), summing to 48 s.", "r²SCAN+rVV10 relaxation, 3 runs (8 atoms): from 14 s to 15 s (both of those: 120 k-points, spin-polarised, 5 steps) on 16 vCPUs (AMD EPYC), summing to 43 s.", "r²SCAN+rVV10 single point with band energies (8 atoms, 128 k-points, bands at 137 k-points): 18 s on 16 vCPUs (AMD EPYC).", "r²SCAN+rVV10 single point with density of states (8 atoms, 54 k-points, 432-point k-mesh for the density of states): 12 s on 16 vCPUs (AMD EPYC).", "r²SCAN+rVV10+SOC single point with density of states (8 atoms, 54 k-points, 432-point k-mesh for the density of states): 29 s on 16 vCPUs (AMD EPYC).", "Together these used 48 vCPU-minutes."]}}